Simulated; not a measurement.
{"what": "Modifying a surface, as before an etch: added HF, on bare Si(100), with buckled dimers (p(2×2))", "coverage": "1 HF molecule in the cell, which is 0.8 per nm², or 1/8 for each (1×1) cell of the unreconstructed face", "series": "The coverage changes, through 1, 2, 4, 6 and 8 in the cell.", "method": "Plane-wave PAW DFT in our DFT code, with a smooth cutoff centred on 570 eV, a Γ-centred 3×3 mesh, a dipole correction, and Gaussian smearing of 0.02 eV, extrapolated to zero. Slabs and gases were relaxed in r²SCAN+rVV10. RPBE, rev-vdW-DF2 and HSE06 are single points on the r²SCAN+rVV10 structures and lattice, and of those only rev-vdW-DF2 has dispersion. The cell keeps the untreated lattice, so a modified layer can be strained. Energies have no zero-point, thermal or spin–orbit terms, and none is a barrier. Each slab's energy had a search for lower electronic states, spin-polarised ones included (a lighter one in HSE06). Each gas is the lowest of a few shapes, in each functional's own lowest spin, which needn't be the measured ground state.", "starting_surface": "H₁₆Si₅₆, over 118.2 Å². The slab was cut from the bulk crystal, with 7 atomic layers and an H-capped back. The lowest 2 layers and their H are held. The p(2×2) buckling stands in for the real face's closely related c(4×2).", "search": "Basin hopping with short anneals, on the learned potentials PET-MAD-XS and PET-MAD-S (1.6), which have no spin, tried 4,177 structures, with the added atoms on the surface, in its bonds and beneath it. The lowest structures on like materials and with other added elements were also tried here, first on a learned potential. The surface's own atoms could move, but none was added or lost. A structure didn't count if a molecule had come off (but for a hydride that hydrogen bonds hold), if two like added atoms had bonded, if one lay among the held atoms, or if it stood over 6 Å above the starting top. DFT calculated 12 of them and relaxed 8, with PET-MAD-S choosing the optimiser's steps. The lowest in this cell needn't be the real surface's form, nor one that it can reach.", "known_errors": "This kind's check against measurements passed for structures, and missed for energies and levels. In r²SCAN+rVV10, 25 bond lengths of adatoms on metals, Si and Ge were off by a mean 1.3% (0.03 Å), and the commonest site was right in all 30 layers, though for I on Ni(100) the lowest structure was a rebuilt one, and not the measured overlayer. It overbound H, O, Cl and I on metals by a mean 12% of the bond to the free atom (0.41 eV in 14 cases, against a mark of 8%), and by 28% in the four with a halogen. On those 14, rev-vdW-DF2 erred by 12% and RPBE by 5%. They take the lowest calculated coverage, which can be below the measured one. In r²SCAN+rVV10, eight changes of a work function, ionisation energy or electron affinity were off by a mean 38% (0.51 eV, against a mark of 25%), and 11 of 12 measured signs were right. The largest error was 87% (2.6 eV), for O on diamond, where the search found a rebuilt layer that the real surface needn't have. No binding energy was checked on a semiconductor. Against nine measured enthalpies of reactions among main-group gases, the bare electronic energies were off by a mean 2% (0.16 eV) in r²SCAN+rVV10, 8% in RPBE, 5% in rev-vdW-DF2 and 2% in HSE06. Against four of tungsten's fluorides, which also lack spin–orbit coupling, r²SCAN+rVV10 overbound by a mean 7% (0.9 eV). Removal energies haven't been checked against measurements, and aren't etch rates. They can jump by several eV between coverages, with how well the hole heals. Of about 1,600 whose remaining atoms another calculation also reached, a fifth were over 10% lower with the rest in its lowest known form. RPBE's removal energies can be far below the others'. In one test each on Si, TiN and HfO₂, relaxing the slabs in RPBE at its own volume raised them by 1, 5 and 19% (up to 0.65 eV), which closed under a fifth of that difference. A second search, twice as hard and from another seed, ended over 0.05 eV a cell above or below the first in 3 of 78 plain overlayers, and in 33 of 76 rebuilt layers. Those 33 differed by a median 3% of the mean reaction energy (0.04 eV), and four by over 10%. On the same structures and one k-point, VASP differed from our DFT code by a mean 0.7% in both 173 reaction energies (0.01 eV) and 100 removal energies (0.03 eV).", "lowest_structure_in_r²SCAN+rVV10": "The added atoms lie on the surface, and break none of its back bonds. Still whole: 0 of the 1 HF.", "reaction_energies_eV (negative is downhill)": [{"reaction": "HF(g) → HF(surface, split or whole)", "mean_from_the_starting_surface": {"r²SCAN+rVV10": -3.11, "RPBE": -2.53, "rev-vdW-DF2": -2.81, "HSE06": -2.94}, "methods_on_its_sign": "they agree"}], "taking_off_an_atom": {"about": "The energy to take one atom of the surface into the gas, alone or with ligands from within 5 Å. PET-MAD-S ranked up to 12 unlike atoms that have enough within that reach, mostly with only their own and the nearest others, and DFT relaxed what the easiest of those left behind. That had no further search, so each value is an upper bound on its reaction's energy in this cell. A lone atom was taken from a modified site. Bonds and moves are net changes, since a like atom can drop into the hole. Only these products were tried.", "from_this_surface": [{"leaves_as": "SiF(g)", "its_unpaired_electrons_in_r²SCAN+rVV10": 1, "energy_eV": {"r²SCAN+rVV10": 5.86, "RPBE": 5.03, "rev-vdW-DF2": 5.37, "HSE06": 5.8}, "methods_on_the_sign": "they agree", "bonds_cut": {"Si–Si": 3, "Si–F": 1}, "its_ligands": "It had none of its 1 ligand, and took 1 from other atoms.", "atoms_tried": 6, "largest_move_of_the_rest_Å": 0.8}], "from_the_starting_surface": [{"leaves_as": "Si(g)", "its_unpaired_electrons_in_r²SCAN+rVV10": 2, "energy_eV": {"r²SCAN+rVV10": 6.2, "RPBE": 5.56, "rev-vdW-DF2": 5.83, "HSE06": 6.2}, "methods_on_the_sign": "they agree", "bonds_cut": {"Si–Si": 3}, "atoms_tried": 4, "largest_move_of_the_rest_Å": 0.83}]}, "the_modified_layer": {"about": "All in r²SCAN+rVV10, as means over each group. For the surface's own atoms, two numbers are the values before and after the modification. Bonds are judged by distance. A back bond joins two of the starting surface's atoms, other than H and terminal groups, and counts as broken once it's 25% longer or another atom has gone into it. ICOHP (more negative for a stronger covalent bond, and not a bond energy) and the bond order ICOBI come from our DFT code's own, still provisional projection, and compare only between bonds of the same elements. Bader's charges are left out where their basins are in doubt. Löwdin's depend on the projection, and show only trends.", "added_atoms": [{"atoms": "1 F, bonded to 1 Si", "height_over_those_Å": 1.49, "Bader_charge_e": -0.88, "Löwdin_charge_e": -0.47, "F–Si": {"length_Å": 1.61, "ICOHP_eV": -7.99, "ICOBI": 0.65}}, {"atoms": "1 H, bonded to 1 Si", "height_over_those_Å": 1.42, "Bader_charge_e": -0.66, "Löwdin_charge_e": -0.03, "H–Si": {"length_Å": 1.492, "ICOHP_eV": -6.09, "ICOBI": 0.94}}], "lowest_and_highest_added_atom_over_the_starting_top_Å": [1.14, 1.2], "mean_distance_to_the_nearest_like_added_atom_Å": {"H": 10.87, "F": 10.87}, "the_surface's_atoms": [{"atoms": "1 Si, bonded to 1 F of the added atoms", "rise_Å": -0.28, "Bader_charge_e": [0.32, 0.87], "change_of_Löwdin_charge_e": 0.84, "back_bonds_an_atom": {"before": 3.0, "kept": 3.0}, "kept_back_bonds": {"to": "Si", "length_Å": [2.37, 2.375], "ICOHP_eV": [-5.43, -5.47], "ICOBI": [0.984, 0.887]}}, {"atoms": "1 Si, bonded to 1 H of the added atoms", "rise_Å": 0.44, "Bader_charge_e": [-0.36, 0.71], "change_of_Löwdin_charge_e": -0.12, "back_bonds_an_atom": {"before": 3.0, "kept": 3.0}, "kept_back_bonds": {"to": "Si", "length_Å": [2.334, 2.374], "ICOHP_eV": [-5.76, -5.35], "ICOBI": [1.018, 0.912]}}], "broken_back_bonds_in_the_cell": 0}, "levels_eV": {"about": "The edges are the highest filled and lowest empty levels on the mesh, from the vacuum over the top face. The whole slab's are often states of its untreated back. They are a thin slab's, which may be surface states, and aren't the bulk's ionisation energy or electron affinity.", "edges": {"r²SCAN+rVV10": {"before": {"whole_slab": [-5.34, -4.99]}, "after": {"whole_slab": [-5.46, -4.9]}}, "HSE06": {"before": {"whole_slab": [-5.5, -4.79]}, "after": {"whole_slab": [-5.64, -4.72]}}}, "rise_of_the_vacuum_level_over_the_held_atoms'_potential": {"r²SCAN+rVV10": 0.1, "RPBE": 0.11, "rev-vdW-DF2": 0.12, "HSE06": 0.12}}, "other_structures": {"others_that_r²SCAN+rVV10_relaxed_to_within_0.01_to_0.2_eV_a_cell": 2}, "structure": {"about": "Relaxed in r²SCAN+rVV10, in Cartesian Å, and without its 48 deepest atoms.", "cell": [[10.872, 0.0, 0.0], [0.0, 10.872, 0.0], [0.0, 0.0, 29.0]], "added": ["F 2.85 10.74 12.42", "H 5.32 8.27 12.36"], "others": ["Si 8.60 4.99 11.23", "Si 7.72 0.40 11.19", "Si 2.31 5.87 11.19", "Si 4.98 8.61 10.94", "Si 3.29 10.30 10.94", "Si 10.18 3.41 10.51", "Si 0.71 7.39 10.49", "Si 6.20 2.01 10.49", "Si 6.95 4.09 9.77", "Si 9.50 6.64 9.77", "Si 1.36 4.22 9.77", "Si 9.37 1.36 9.77", "Si 3.96 6.84 9.76", "Si 6.75 9.63 9.76", "Si 4.13 1.26 9.71", "Si 1.45 9.46 9.71", "Si 8.15 8.16 8.52", "Si 5.43 5.43 8.52", "Si 10.86 0.00 8.49", "Si 2.71 2.73 8.49", "Si 0.00 5.43 8.24", "Si 8.15 2.72 8.24", "Si 5.45 10.83 8.22", "Si 2.76 8.14 8.22"]}, "beyond_DFT": {"method": "The RPA is exact exchange and the random-phase approximation's correlation on PBEsol's orbitals, in our DFT code, as single points without spin on the r²SCAN+rVV10 structures, and rSE adds renormalised single excitations. The slabs have one shifted k-point, or 2×2 where that needed a large correction, and 10 Å or more of vacuum, and the response a cutoff of 200 eV, with our DFT code's own corrections for the mesh and that cutoff. A 2×2 mesh moved three such energies by at most 2%, and six with large corrections by 1 to 22% (about 0.02 eV at most). 400 eV moved three on Si(100) by about 1%. These values haven't been checked against measurements.", "k_mesh": "2×2", "reaction": "HF(g) → HF(surface, split or whole)", "mean_from_the_starting_surface_eV": {"RPA": -2.91, "RPA+rSE": -3.11}}, "run_times": ["r²SCAN+rVV10 relaxation of the starting surface in our DFT code, with other functionals' single points (72 atoms): 426 s on 16 vCPUs (AMD EPYC).", "r²SCAN+rVV10 relaxations of a gas in our DFT code, with other functionals' single points, 3 runs (1 to 2 atoms): 470 to 1,851 s each on 8 vCPUs (AMD EPYC).", "r²SCAN+rVV10 relaxations with the treatment undone, in our DFT code (72 atoms): 413 s on 16 vCPUs (AMD EPYC).", "r²SCAN+rVV10 relaxations of the surfaces that products leave behind, in our DFT code, with other functionals' single points, 3 runs (71 to 72 atoms): 1,084 to 3,586 s each on 16 vCPUs (AMD EPYC).", "HSE06 single points in our DFT code, from r²SCAN+rVV10's states, 2 runs (71 to 74 atoms): 47 to 52 s each on one H200.", "basin hopping on the learned potentials PET-MAD-XS and PET-MAD-S (1.6), 2 runs (74 atoms): 945 to 952 s each on 16 vCPUs (AMD EPYC).", "r²SCAN+rVV10 relaxations of a coverage's candidates in our DFT code, with other functionals' single points (74 atoms): 2,435 s on 16 vCPUs (AMD EPYC).", "relaxations with a learned potential, and not DFT, 2 runs (74 atoms): 1 s each on one shared H100.", "HSE06 single points in our DFT code, from r²SCAN+rVV10's states (72 atoms): 36 s on one H100.", "the RPA on PBEsol's orbitals, in our DFT code, 5 runs (2 to 74 atoms): 10 to 191 s each on one H200."]}